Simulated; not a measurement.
{"formula": "Ti3Te4", "space_group": "C2/m", "property": "band gap", "method": {"name": "HSE06, without phonons or spin–orbit coupling", "program": "dft", "known_error": "In our tests HSE06 left no gap in two magnets that are measured to have one of about 1 eV or more."}, "notes": ["The calculation keeps the crystal's symmetry, so it could miss a gap that needs orbitals or charges to order, or atoms to pair.", "The remaining notes are on the crystal's structure and ground state.", "A crystal with this formula and space group has been made, but this one began from another, predicted structure, and needn't have the same arrangement of atoms.", "r²SCAN can give a metal moments that are too large, or that the real one lacks, and can choose the wrong order."], "caution": "Some of these results are doubtful; see the notes after them.", "values": {"band_gap_eV": 0.0}, "structure": {"cell": {"a": 14.707, "b": 3.875, "c": 7.056, "beta": 119.29}, "sites": [["Ti", "2a", 0, 0, 0], ["Ti", "4i", 0.2496, 0, 0.2021], ["Te", "4i", 0.1099, 0, 0.7684], ["Te", "4i", 0.3639, 0, 0.6956]], "relaxed_in": "r²SCAN", "starting_structure": "a calculated one from the Alexandria database"}, "ground_state": {"method": "r²SCAN", "program": "dft", "energy_above_hull_meV_per_atom": 0, "band_gap_eV": 0.0, "band_gap_with_spin_orbit_eV": 0.0, "magnetic_order": "ferrimagnetic", "kind_of_order_is_decided_in_this_method": false}, "notes_on_the_results": {"notes": ["The bands touch, cross or nearly do, so any gap is under 0.05 eV.", "The band edges aren't followed once the gap has closed, so how far the bands overlap or have crossed is unknown.", "It isn't counted as a half-metal in HSE06: the minority spin has a gap of 0.40 eV, but the Fermi level lies at or beyond its lower edge.", "HSE06's state is the lower of two that were found with the d or f orbitals filled differently, by 9 meV per atom.", "The remaining notes are on the crystal's structure and ground state.", "The crystal's relaxation moved far from the starting structure.", "The magnetic order is undecided, since the lowest states are too close to rank with confidence."]}, "run_times": {"this_property": ["HSE06 single point with band energies, 2 runs (7 atoms, 108 k-points, bands at 15 k-points, spin-polarised): 7.3 to 13 min each on 16 vCPUs (AMD EPYC).", "PBEsol+U single point, 6 runs (7 atoms, 16 k-points, spin-polarised): 5 to 11 s each on 4 vCPUs (AMD EPYC), summing to 48 s.", "PBEsol+U search for the lowest filling of the orbitals (7 atoms, 16 k-points, spin-polarised, light settings): 68 s on 4 vCPUs (AMD EPYC).", "Together these used 5.5 vCPU-hours."]}}